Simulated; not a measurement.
{"what": "Modifying a surface, as before an etch: added HCl, on diamond(111), with one H on each top C atom", "coverage": "2 HCl molecules in the cell, which is 2.3 per nm², or 1/8 for each (1×1) cell of the unreconstructed face", "series": "The coverage changes, through 1, 2, 3, 4 and 6 in the cell.", "method": "Plane-wave PAW DFT in our DFT code, with a smooth cutoff centred on 570 eV, a Γ-centred 3×3 mesh, a dipole correction, and Gaussian smearing of 0.02 eV, extrapolated to zero. Slabs and gases were relaxed in r²SCAN+rVV10. RPBE, rev-vdW-DF2 and HSE06 are single points on the r²SCAN+rVV10 structures and lattice, and of those only rev-vdW-DF2 has dispersion. The cell keeps the untreated lattice, so a modified layer can be strained. Energies have no zero-point, thermal or spin–orbit terms, and none is a barrier. Each slab's energy had a search for lower electronic states, spin-polarised ones included (a lighter one in HSE06). Each gas is the lowest of a few shapes, in each functional's own lowest spin, which needn't be the measured ground state.", "starting_surface": "C₉₆H₃₂, over 87.7 Å². The slab was cut from the bulk crystal, with 3 bilayers and an H-capped back. The lowest bilayer and its H are held.", "search": "Basin hopping with short anneals, on the learned potentials PET-MAD-XS and PET-MAD-S (1.6), which have no spin, tried 4,823 structures, with the added atoms on the surface, in its bonds and beneath it. From the lowest, 200 more were tried on another learned potential. The lowest structures at a neighbouring coverage (after a further search) and with other added elements were also tried here, first on a learned potential. The structure shown was missed by this coverage's own search, and made from the lowest with another element in the added one's place. The surface's own atoms could move, but none was added or lost. A structure didn't count if a molecule had come off (but for a hydride that hydrogen bonds hold), if two like added atoms had bonded, if one lay among the held atoms, or if it stood over 6 Å above the starting top. DFT calculated 22 of them and relaxed 16, with PET-MAD-S choosing the optimiser's steps. The lowest in this cell needn't be the real surface's form, nor one that it can reach.", "known_errors": "This kind's check against measurements passed for structures, and missed for energies and levels. In r²SCAN+rVV10, 25 bond lengths of adatoms on metals, Si and Ge were off by a mean 1.3% (0.03 Å), and the commonest site was right in all 30 layers, though for I on Ni(100) the lowest structure was a rebuilt one, and not the measured overlayer. It overbound H, O, Cl and I on metals by a mean 12% of the bond to the free atom (0.41 eV in 14 cases, against a mark of 8%), and by 28% in the four with a halogen. On those 14, rev-vdW-DF2 erred by 12% and RPBE by 5%. They take the lowest calculated coverage, which can be below the measured one. In r²SCAN+rVV10, eight changes of a work function, ionisation energy or electron affinity were off by a mean 38% (0.51 eV, against a mark of 25%), and 11 of 12 measured signs were right. The largest error was 87% (2.6 eV), for O on diamond, where the search found a rebuilt layer that the real surface needn't have. No binding energy was checked on a semiconductor. Against nine measured enthalpies of reactions among main-group gases, the bare electronic energies were off by a mean 2% (0.16 eV) in r²SCAN+rVV10, 8% in RPBE, 5% in rev-vdW-DF2 and 2% in HSE06. Against four of tungsten's fluorides, which also lack spin–orbit coupling, r²SCAN+rVV10 overbound by a mean 7% (0.9 eV). Removal energies haven't been checked against measurements, and aren't etch rates. They can jump by several eV between coverages, with how well the hole heals. Of about 1,600 whose remaining atoms another calculation also reached, a fifth were over 10% lower with the rest in its lowest known form. RPBE's removal energies can be far below the others'. In one test each on Si, TiN and HfO₂, relaxing the slabs in RPBE at its own volume raised them by 1, 5 and 19% (up to 0.65 eV), which closed under a fifth of that difference. A second search, twice as hard and from another seed, ended over 0.05 eV a cell above or below the first in 3 of 78 plain overlayers, and in 33 of 76 rebuilt layers. Those 33 differed by a median 3% of the mean reaction energy (0.04 eV), and four by over 10%. On the same structures and one k-point, VASP differed from our DFT code by a mean 0.7% in both 173 reaction energies (0.01 eV) and 100 removal energies (0.03 eV). Lower structures can still have been missed. A rebuilt layer's shift of levels depends on the structure that its search ended in, which all the methods share. In 76 such layers a second search moved it by a mean 22% (0.24 eV) in r²SCAN+rVV10, and by up to 2 eV, with a change of sign. It moved 78 plain overlayers' shifts by a mean 4%, and seven of those by 0.05 to 0.5 eV.", "lowest_structure_in_r²SCAN+rVV10": "Back bonds broken in the cell: 1. Added atoms that lie beneath a neighbour, other than H on N, O or a halogen: 0. Still whole: 1 of the 2 HCl. A whole HCl that only dispersion holds didn't count, and would probably be lower.", "reaction_energies_eV (negative is downhill)": [{"reaction": "HCl(g) → HCl(surface, split or whole)", "mean_from_the_starting_surface": {"r²SCAN+rVV10": 1.23, "RPBE": 1.57, "rev-vdW-DF2": 1.22, "HSE06": 1.51}, "methods_on_its_sign": "they agree", "mean_from_1_to_2_in_the_cell": {"r²SCAN+rVV10": -0.28, "RPBE": -0.16, "rev-vdW-DF2": -0.29, "HSE06": -0.15}}], "taking_off_an_atom": {"about": "The energy to take one atom of the surface into the gas, alone or with ligands from within 5 Å. PET-MAD-S ranked up to 12 unlike atoms that have enough within that reach, mostly with only their own and the nearest others, and DFT relaxed what the easiest of those left behind. That had no further search, so each value is an upper bound on its reaction's energy in this cell. A lone atom was taken from a modified site. Bonds and moves are net changes, since a like atom can drop into the hole. Only these products were tried.", "from_this_surface": [{"leaves_as": "CCl₂(g)", "its_unpaired_electrons_in_r²SCAN+rVV10": 0, "energy_eV": {"r²SCAN+rVV10": 6.33, "RPBE": 5.54, "rev-vdW-DF2": 6.45, "HSE06": 6.24}, "methods_on_the_sign": "they agree", "bonds_cut": {"C–C": 3, "Cl–H": 1}, "net_bonds_gained_by_the_rest": {"C–H": 1}, "its_ligands": "It had 1 of its 2 ligands, and took 1 from other atoms.", "atoms_tried": 6, "largest_move_of_the_rest_Å": 3.35}], "from_the_starting_surface": [{"leaves_as": "CH(g)", "its_unpaired_electrons_in_r²SCAN+rVV10": 1, "energy_eV": {"r²SCAN+rVV10": 11.48, "RPBE": 10.68, "rev-vdW-DF2": 11.51, "HSE06": 11.79}, "methods_on_the_sign": "they agree", "bonds_cut": {"C–C": 3}, "its_ligands": "It had 1 of its 1 ligand already.", "atoms_tried": 2, "largest_move_of_the_rest_Å": 0.11}], "gave_no_value": ["CCl"]}, "the_modified_layer": {"about": "All in r²SCAN+rVV10, as means over each group. For the surface's own atoms, two numbers are the values before and after the modification. Bonds are judged by distance. A back bond joins two of the starting surface's atoms, other than H and terminal groups, and counts as broken once it's 25% longer or another atom has gone into it. ICOHP (more negative for a stronger covalent bond, and not a bond energy) and the bond order ICOBI come from our DFT code's own, still provisional projection, and compare only between bonds of the same elements. Bader's charges are left out where their basins are in doubt. Löwdin's depend on the projection, and show only trends.", "added_atoms": [{"atoms": "1 Cl, bonded to 1 C", "height_over_those_Å": 1.97, "Bader_charge_e": -0.38, "Löwdin_charge_e": -0.17, "Cl–C": {"length_Å": 1.966, "ICOHP_eV": -5.37, "ICOBI": 0.79}}, {"atoms": "1 Cl, bonded to 1 H", "height_over_those_Å": 0.45, "Bader_charge_e": -0.38, "Löwdin_charge_e": -0.23, "Cl–H": {"length_Å": 1.304, "ICOHP_eV": -7.59, "ICOBI": 0.85}}, {"atoms": "1 H, bonded to 1 Cl", "height_over_those_Å": -0.45, "Bader_charge_e": 0.34, "Löwdin_charge_e": 0.24, "H–Cl": {"length_Å": 1.304, "ICOHP_eV": -7.59, "ICOBI": 0.85}}, {"atoms": "1 H, bonded to 1 C", "height_over_those_Å": 1.06, "Bader_charge_e": -0.02, "Löwdin_charge_e": 0.17, "H–C": {"length_Å": 1.056, "ICOHP_eV": -9.98, "ICOBI": 0.82}}], "lowest_and_highest_added_atom_over_the_starting_top_Å": [-2.2, 2.64], "mean_distance_to_the_nearest_like_added_atom_Å": {"H": 4.84, "Cl": 3.51}, "the_surface's_atoms": [{"atoms": "1 C, bonded to 1 Cl of the added atoms", "rise_Å": 1.02, "Bader_charge_e": [0.02, 0.04], "change_of_Löwdin_charge_e": 0.04, "back_bonds_an_atom": {"before": 4.0, "kept": 3.0, "broken": 1.0}, "kept_back_bonds": {"to": "C", "length_Å": [1.532, 1.586], "ICOHP_eV": [-10.78, -10.23], "ICOBI": [0.967, 0.965]}}, {"atoms": "1 C, bonded to 1 H of the added atoms", "rise_Å": -0.12, "Bader_charge_e": [0.0, 0.02], "change_of_Löwdin_charge_e": -0.12, "back_bonds_an_atom": {"before": 4.0, "kept": 3.0, "broken": 1.0}, "kept_back_bonds": {"to": "C", "length_Å": [1.54, 1.512], "ICOHP_eV": [-10.67, -11.14], "ICOBI": [0.948, 0.96]}}], "broken_back_bonds_in_the_cell": 1, "held_by_hydrogen_bonds_alone": {"HCl": 1}}, "levels_eV": {"about": "The edges are the highest filled and lowest empty levels on the mesh, from the vacuum over the top face. The whole slab's are often states of its untreated back, so the upper half's take only levels with a third or more of their weight above about the starting slab's middle, and can jump by 1 eV or more as a level crosses that share. They are a thin slab's, which may be surface states, and aren't the bulk's ionisation energy or electron affinity.", "edges": {"r²SCAN+rVV10": {"before": {"whole_slab": [-3.81, -0.7], "upper_half": [-3.81, -0.7]}, "after": {"whole_slab": [-4.83, -2.3], "upper_half": [-4.83, -2.3]}}, "HSE06": {"before": {"whole_slab": [-4.24, -0.72], "upper_half": [-4.24, -0.72]}, "after": {"whole_slab": [-5.28, -1.81], "upper_half": [-5.28, -1.81]}}}, "rise_of_the_vacuum_level_over_the_held_atoms'_potential": {"r²SCAN+rVV10": 0.99, "RPBE": 0.98, "rev-vdW-DF2": 0.93, "HSE06": 1.0}}, "other_structures": {"others_that_r²SCAN+rVV10_relaxed_to_within_0.01_to_0.2_eV_a_cell": 0, "some_with_other_sites_or_bonds (which needn't be the next lowest)": [{"r²SCAN+rVV10_energy_above_this_one_eV_a_cell": 1.89, "added_atoms": "2 Cl bonded to 1 C; 2 H bonded to 1 C. Broken bonds of the surface's own: 4. New ones: 1."}]}, "structure": {"about": "Relaxed in r²SCAN+rVV10, in Cartesian Å, and without its 32 deepest atoms.", "cell": [[10.062, 0.0, 0.0], [-5.031, 8.714, 0.0], [0.0, 0.0, 26.0]], "added": ["Cl 4.49 8.40 11.45", "H 3.27 8.27 11.00", "Cl 1.23 7.98 10.20", "H 1.26 7.99 6.61"], "others": ["H 6.29 1.27 8.91", "H 2.99 6.99 8.91", "H -0.47 6.99 8.91", "H 1.26 5.06 8.83", "H 3.75 0.74 8.83", "H 8.83 0.74 8.82", "H 6.29 5.08 8.81", "H 2.52 2.91 8.80", "H -0.01 2.90 8.80", "H 1.25 0.72 8.80", "H 5.01 2.93 8.80", "H 3.78 5.05 8.80", "H -2.55 7.27 8.80", "H -1.27 5.05 8.80", "H 7.57 2.93 8.80", "H 5.06 7.27 8.80", "C 1.26 7.99 8.24", "C 2.60 7.21 7.92", "C 6.29 0.83 7.91", "C -0.09 7.21 7.91", "C 1.26 5.07 7.72", "C 3.77 0.73 7.72", "C 8.81 0.73 7.72", "C 6.29 5.08 7.70", "C 1.26 0.73 7.70", "C 2.52 2.90 7.70", "C 0.00 2.90 7.70", "C 5.04 7.26 7.70", "C 5.02 2.91 7.70", "C -2.53 7.27 7.70", "C 3.78 5.07 7.70", "C -1.26 5.07 7.70", "C 7.55 2.91 7.70", "C 2.50 5.81 7.24", "C 5.03 1.44 7.24", "C 0.01 5.81 7.24", "C -1.25 7.99 7.24", "C 3.76 8.00 7.24", "C 7.55 1.44 7.24", "C 2.51 1.45 7.22", "C 1.26 3.63 7.22", "C 0.00 1.45 7.22", "C 6.29 3.63 7.22", "C -2.52 5.81 7.22", "C 5.03 5.81 7.21", "C 3.77 3.63 7.21", "C -1.26 3.63 7.20", "C -3.77 7.99 7.20", "C 2.51 5.82 5.68", "C 5.04 1.44 5.68", "C 3.76 7.98 5.68", "C 0.00 5.82 5.68", "C -1.24 7.98 5.68", "C 7.54 1.44 5.68", "C 2.52 1.45 5.67", "C 1.26 3.63 5.67", "C 0.00 1.45 5.67", "C -2.51 5.81 5.67", "C 6.29 3.63 5.67", "C 5.03 5.81 5.67", "C 3.77 3.63 5.67", "C -1.26 3.63 5.67", "C -3.77 7.99 5.67", "C 1.26 7.99 5.55", "C -1.25 6.54 5.16", "C 3.77 6.54 5.16", "C 6.29 2.17 5.16", "C 2.51 4.36 5.16", "C 3.78 2.18 5.16", "C 0.00 4.36 5.16", "C 5.03 8.71 5.16", "C -2.51 8.71 5.16", "C 8.80 2.18 5.16", "C 1.26 2.18 5.16", "C -2.52 4.36 5.15", "C 5.03 4.36 5.15", "C -3.77 6.54 5.15", "C 1.26 6.53 5.14", "C 5.03 0.00 5.14", "C 7.55 0.00 5.14", "C -1.26 6.54 3.61", "C 2.52 0.00 3.61", "C 1.26 2.18 3.61", "C 0.00 4.36 3.61", "C 1.26 6.54 3.61", "C 5.03 0.00 3.61", "C 3.77 2.18 3.61", "C 2.52 4.36 3.61", "C 3.77 6.54 3.61", "C 7.55 0.00 3.61", "C 6.29 2.18 3.61", "C 5.03 4.36 3.61", "C 6.29 6.54 3.61", "C 0.00 0.00 3.61", "C -1.26 2.18 3.61", "C -2.52 4.36 3.61"]}, "run_times": ["r²SCAN+rVV10 relaxation of the starting surface in our DFT code, with other functionals' single points (128 atoms): 671 s on 16 vCPUs (AMD EPYC 9755).", "r²SCAN+rVV10 relaxations of a gas in our DFT code, with other functionals' single points, 3 runs (2 to 3 atoms): 291 to 1,543 s each on 8 vCPUs (AMD EPYC).", "relaxations with the treatment undone, on the learned potential PET-MAD-S (1.6): 45 s on 16 vCPUs (AMD EPYC 9755).", "r²SCAN+rVV10 relaxations of the surfaces that products leave behind, in our DFT code, with other functionals' single points, 3 runs (126 to 130 atoms): 1,178 to 3,069 s each on 16 vCPUs (AMD EPYC 9755, Intel Xeon 6975P-C).", "HSE06 single points in our DFT code, from r²SCAN+rVV10's states, 2 runs (128 to 132 atoms): 49 to 67 s each on one H100.", "a look for atoms to remove, on the learned potential PET-MAD-S (1.6): 130 s on 16 vCPUs (AMD EPYC 9755).", "basin hopping on the learned potentials PET-MAD-XS and PET-MAD-S (1.6), 3 runs (132 atoms): 1,460 to 1,678 s each on 16 vCPUs (AMD EPYC, Intel Xeon).", "random changes to structures, with no calculation: 12 s on 4 vCPUs (AMD EPYC).", "relaxations with a learned potential, and not DFT, 3 runs (132 atoms): 2 to 15 s each on one shared H100.", "r²SCAN+rVV10 relaxations of a coverage's candidates in our DFT code, with other functionals' single points, 3 runs (132 atoms): 474 to 2,342 s each on 16 vCPUs (AMD EPYC 9755, Intel Xeon 6975P-C)."]}